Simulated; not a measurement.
{"property": "formation energy and charge levels of a defect in a 2D semiconductor or insulator", "host": "monolayer SnO (litharge type)", "formula": "SnO", "defect": "Ge on a site of Sn", "symbol": "Ge_Sn", "series": ["Atoms on a site of Sn, in monolayer SnO, with what is put in changing", "Monolayers with Ge on the site of a cation, with the host changing"], "method": "Plane-wave PAW DFT in our DFT code, on a free-standing monolayer that repeats only in its plane, with no symmetry and no vibrations. r²SCAN+rVV10 made 81 rough relaxations in a cell of 64 sites at one k-point, from different sites, remade bonds, random moves and net spins, and from the lowest neutral shapes among 120 relaxations in the learned potential PET-MAD and in another. r²SCAN+rVV10 relaxed the lowest few at each charge in the main cell of 100 sites at Γ, and HSE06, which has no dispersion here, relaxed the lowest few of those, and each charge's shape at the next. r²SCAN+rVV10 also tried HSE06's lowest. rev-vdW-DF2 relaxed only r²SCAN+rVV10's lowest, or failing that HSE06's. Each of these three functionals has its own lattice, which is held. Forces were brought under 0.025 eV/Å. The charges from −2 to +2 were tried. The screened hybrid is a single point on HSE06's structure. It is r²SCAN with a share of exact exchange that follows the sheet's calculated screening, from 21% at short range to 100% at long range. Spin–orbit coupling is only in the values that name it, which are single points with any moment along the normal. Each listed charge's lowest state in the main cell was tested by our DFT code's search for lower electronic states. A charged cell is corrected to a lone defect by our own form of the dielectric-slab correction (after Komsa and others, Phys. Rev. X 4, 031044), with r²SCAN+rVV10's static polarisabilities and the far atoms' potentials.", "lab_check_and_known_error": "This kind missed its lab check for levels, sites and ionisation energies, and passed it for the type of doping. The levels were measured by tunnelling in Mo and W dichalcogenides on substrates, while these sheets are free, and are themselves uncertain by 0.1 to 0.35 eV. With spin–orbit shifts added, HSE06's one-electron levels missed 21 measured depths by 0.30 eV on average (14% of the gap, against a mark of 10%), mostly by being shallower, and ordered 87% of clearly different pairs rightly. Its charge transition levels missed 12 by 0.29 eV (15%), the screened hybrid's by 0.27 (14%), and both ordered only 55% rightly. HSE06 had the measured type of doping in 24 of 26 cases, and the site, shape or spin in 10 of 14, some of them measured on thicker crystals, and two hosts' ionisation energies missed by 3% on average. Before doubtful measurements were set aside those were 25 of 29, 10 of 15 and, for three hosts, 6%. No formation energy was checked against a measurement. In r²SCAN+rVV10, and mostly in Mo and W dichalcogenides, a cell about twice as large moved formation energies and levels by 0.02 eV on average (under 1% of the mean energy or gap), though a shallow carrier's can move by 0.2. In that functional VASP repeated 49 formation energies to 0.02 eV on average (0.7% of their mean size), and 99 levels to under 0.01 eV (0.3% of the gap). In 59 cases from across this kind, a search with three times the starts found an HSE06 state that was over 0.1 eV lower (4% of a typical gap) at 10 of 195 charges, by up to 0.85 eV, though at none in a Mo or W dichalcogenide.", "definitions": "A defect counts as named while its guests stay near their sites and no other atom leaves its own by most of a bond. Other defects of the same atoms, such as swaps, weren't searched in full. Charge transition levels are thermodynamic, between the lowest shapes and spins found at each charge, and include the weakly screened energy of charging a sheet in vacuum. Of the band gaps, only the screened hybrid's and G₀W₀'s have that energy too, so a level just beyond another method's edge (a negative depth) can be inside a free sheet's gap. The screened hybrid's depths can be a few tenths of an eV too large, as its gap is mostly wider than G₀W₀'s and lacks spin–orbit coupling. A substrate or a dielectric would narrow the gap, and make donors and acceptors shallower. A carrier spreads over the cell if its mean weight on the outer half of the atoms is over 60% of that on all. A charge that is only such a carrier isn't counted, and a method that doesn't hold a charge has no value for its levels. A defect that is positive at mid-gap acts as a donor, and one that is negative as an acceptor, while a neutral one may still be a deep trap. There two charges are given where a level lies within 0.1 eV, and a neutral defect's spread carrier counts as given up. The screening length is 2π times the in-plane polarisability. One-electron levels are Kohn–Sham eigenvalues above that method's valence band, aligned by the far atoms with no charge correction. They're among the ten bands on either side of the last filled one, less those that spread over the cell. Without spin or spin–orbit coupling each holds two electrons. HSE06's solid reservoirs have r²SCAN+rVV10's cells, which are scaled to its own minimum unless they hold layers, chains or molecules. In a limit that is rich in one of the host's elements, the monolayer sets the other's, and no further compound is considered. A method in which the monolayer is unstable against its elements has no such limits. Heights count from the bent sheet, and nearest atoms are in Å from the defect's middle, with z along the normal. Moments are Hirshfeld's. A small v is a vacancy.", "notes": ["The defects' structures include a slight distortion of the whole sheet.", "Ge_Sn(+2) is counted, in r²SCAN+rVV10 and the runs that start from it, with another shape. There: One O lies 0.63 Å along the normal and 0.75 Å sideways from a site of O, with 1 Ge at 1.75 Å and 2 Sn at 2.22 and 2.36 Å. From it, that site's other neighbours are 3 O at 2.65, 2.81 and 3.06 Å and 1 Sn at 3.62 Å. One O lies 1.02 Å along the normal and 0.76 Å sideways from a site of O, with 1 Ge at 1.76 Å and 1 Sn at 2.09 Å. From it, that site's other neighbours are 2 Sn at 2.50 and 3.35 Å and 2 O at 2.93 and 3.17 Å. One O lies 0.66 Å along the normal and 0.76 Å sideways from a site of O, with 1 Ge at 1.75 Å and 2 Sn at 2.22 and 2.34 Å. From it, that site's other neighbours are 3 O at 2.59, 2.65 and 3.01 Å and 1 Sn at 3.68 Å. One Ge lies 1.06 Å inwards and 0.10 Å sideways from a site of Sn, with 4 O at 1.75 (×3) and 1.78 Å and 2 Sn at 3.03 and 3.05 Å. Of the host's atoms, these have drawn apart: O–Sn from 2.21 to 2.68 Å. The sheet bends by 0.5 Å across the cell.", "Ge_Sn(+2) fits the model of its charge poorly, so its correction is less sure.", "Ge_Sn(-2) is counted, in r²SCAN+rVV10 and the runs that start from it, with another shape. There: One Sn lies 0.78 Å outwards and 1.04 Å sideways from a site of Sn, with 1 O at 2.23 Å, 1 Ge at 2.67 Å and 1 Sn at 3.08 Å. From it, that site's other neighbours are 2 O at 3.41 and 3.75 Å. One O lies 1.39 Å along the normal and 0.36 Å sideways from a site of O, with 1 Ge at 1.77 Å and 1 Sn at 2.05 Å. From it, that site's other neighbours are 4 O at 2.80, 2.91, 3.02 and 3.12 Å. One O lies 0.93 Å along the normal and 0.80 Å sideways from a site of O, with 3 Sn at 2.08, 2.10 and 2.12 Å. From it, that site's other neighbours are 4 O at 2.58 (×2), 2.81 and 2.84 Å. One Sn lies 0.63 Å outwards and 0.87 Å sideways from a site of Sn, with 2 O at 2.17 and 2.23 Å and 2 Sn at 3.08 and 3.24 Å. From it, that site's other neighbours are 1 O at 3.74 Å. One Ge lies 1.39 Å sideways from a site of O, with 3 O at 1.77 and 1.85 (×2) Å and 1 Sn at 2.67 Å. A site of Sn is empty, and around it O–O is 2.95 Å, against 3.76 Å in the perfect sheet. Of the host's atoms, these have drawn apart: O–Sn from 2.21 to 2.74 Å. The sheet bends by 0.3 Å across the cell.", "Ge_Sn(-2) fits the model of its charge poorly, so its correction is less sure.", "In HSE06 and the screened hybrid the charge -1 isn't listed as stable, since it's the lowest only at Fermi levels where the perfect sheet itself traps carriers, or within 0.05 eV of those.", "In HSE06 and the screened hybrid the charge -2 isn't listed as stable, since it's the lowest only at Fermi levels where the perfect sheet itself traps carriers, or within 0.05 eV of those."], "host_values": {"lattice_constants_Å": {"HSE06": [3.778], "r²SCAN+rVV10": [3.755], "rev-vdW-DF2": [3.815]}, "bonds_in_HSE06_Å": {"Sn–O": [2.22]}, "band_gap_eV": {"HSE06": 3.99, "screened hybrid": 5.62, "r²SCAN+rVV10": 3.42, "rev-vdW-DF2": 3.05, "r²SCAN+rVV10 with spin–orbit coupling": 3.41, "G₀W₀ from r²SCAN, on HSE06's structure": 5.5}, "valence_band_from_the_vacuum_eV": {"HSE06": -6.1, "screened hybrid": -7.05, "r²SCAN+rVV10": -5.85, "rev-vdW-DF2": -5.58, "r²SCAN+rVV10 with spin–orbit coupling": -5.86}, "static_screening_length_in_r²SCAN+rVV10_Å": 35.6, "carriers_trapped_by_the_perfect_sheet": {"about": "In the same cells and methods, the sheet with no defect was searched for a pair of holes or of electrons that traps itself, from joined atoms and broken bonds, and in HSE06 for a single carrier, from a few distortions. A positive depth means that they are lower trapped than in the band, and a negative one that the state is metastable. No barrier to trapping was calculated, and none of this was checked against a measurement.", "states": [{"carriers": "an electron", "structure_in_HSE06": "Of the host's atoms, these have drawn apart: O–Sn from 2.22 to 3.40 Å (×2). The sheet bends by 0.2 Å across the cell. The largest moment is 0.62 μB, on Sn.", "transition": "(0/-1)", "below_the_conduction_band_eV": {"HSE06": 0.28, "screened hybrid": 0.99}}, {"carriers": "two electrons", "structure_in_HSE06": "Of the host's atoms, these have drawn together: Sn–Sn from 3.78 to 2.96 Å. Of the host's atoms, these have drawn apart: O–Sn from 2.22 to 3.37 Å (×2) and O–Sn from 2.22 to 3.41 Å (×2). The sheet bends by 0.2 Å across the cell.", "transition": "(0/-2)", "below_the_conduction_band_eV": {"HSE06": 0.14, "screened hybrid": 0.84, "r²SCAN+rVV10": -0.21}}, {"carriers": "a hole", "structure_in_HSE06": "No bond is made or broken. The largest moment is 0.52 μB, on Sn.", "transition": "(+1/0)", "above_the_valence_band_eV": {"HSE06": 0.01, "screened hybrid": 0.78}}, {"carriers": "two holes", "structure_in_HSE06": "One O lies 0.25 Å from the sheet's middle plane, with 1 O at 1.45 Å and 2 Sn at 2.18 and 2.20 Å. A site of O is empty, and around it Sn–Sn is 3.74, 3.85, 3.89, 4.02, 4.16 and 4.33 Å, against 3.54 and 3.78 Å in the perfect sheet. Of the host's atoms, these have drawn apart: O–Sn from 2.22 to 2.68 Å and O–Sn from 2.22 to 2.90 Å. The sheet bends by 0.3 Å across the cell.", "transition": "(+2/0)", "above_the_valence_band_eV": {"HSE06": -1.02, "screened hybrid": -0.39, "r²SCAN+rVV10": -1.55}}]}, "formation_energy_eV_per_formula_unit": {"HSE06": -2.35, "r²SCAN+rVV10": -2.63, "rev-vdW-DF2": -2.62}}, "formation_energy_when_neutral_eV": {"from diamond-structure Ge and α-Sn": {"HSE06": 0.35, "r²SCAN+rVV10": 0.54, "rev-vdW-DF2": 0.38}, "on the two limits": "They are lower bounds, since a guest's own compounds with the host's elements may form first, which can raise them by several eV.", "Sn-rich, with Ge from diamond-structure Ge": {"HSE06": 0.35, "r²SCAN+rVV10": 0.54, "rev-vdW-DF2": 0.38}, "O-rich, with Ge from diamond-structure Ge": {"HSE06": -2.0, "r²SCAN+rVV10": -2.09, "rev-vdW-DF2": -2.25}}, "charge_with_the_Fermi_level_at_mid_gap": {"HSE06": "0", "screened hybrid": "0", "r²SCAN+rVV10": "0", "rev-vdW-DF2": "0"}, "charges_stable_within_the_gap": {"HSE06": [2, 0], "screened hybrid": [2, 0]}, "charge_transition_levels": [{"transition": "(+2/+1)", "from_the_vacuum_eV": {"HSE06": -5.15, "screened hybrid": -5.57, "r²SCAN+rVV10": -5.65, "rev-vdW-DF2": -5.42, "r²SCAN+rVV10 with spin–orbit coupling": -5.66}, "above_the_valence_band_eV": {"HSE06": 0.95, "screened hybrid": 1.49, "r²SCAN+rVV10": 0.2, "rev-vdW-DF2": 0.16, "r²SCAN+rVV10 with spin–orbit coupling": 0.2}, "below_the_conduction_band_eV": {"HSE06": 3.04, "screened hybrid": 4.13, "r²SCAN+rVV10": 3.22, "rev-vdW-DF2": 2.89, "r²SCAN+rVV10 with spin–orbit coupling": 3.21}, "notes_on_the_results": {"caution": ["At the charge +2, r²SCAN+rVV10 has another shape or spin than HSE06, and rev-vdW-DF2 starts from that. In HSE06 the charge +1 is never the lowest (negative U)."]}}, {"transition": "(+1/0)", "from_the_vacuum_eV": {"HSE06": -5.66, "screened hybrid": -5.8, "r²SCAN+rVV10": -5.77, "rev-vdW-DF2": -5.7, "r²SCAN+rVV10 with spin–orbit coupling": -5.78}, "above_the_valence_band_eV": {"HSE06": 0.44, "screened hybrid": 1.26, "r²SCAN+rVV10": 0.08, "rev-vdW-DF2": -0.12, "r²SCAN+rVV10 with spin–orbit coupling": 0.08}, "below_the_conduction_band_eV": {"HSE06": 3.55, "screened hybrid": 4.36, "r²SCAN+rVV10": 3.33, "rev-vdW-DF2": 3.17, "r²SCAN+rVV10 with spin–orbit coupling": 3.33}, "notes_on_the_results": {"caution": ["In HSE06 the charge +1 is never the lowest (negative U)."]}}, {"transition": "(0/-1)", "from_the_vacuum_eV": {"HSE06": -2.4, "screened hybrid": -2.47, "r²SCAN+rVV10": -2.56, "rev-vdW-DF2": -2.46, "r²SCAN+rVV10 with spin–orbit coupling": -2.57}, "above_the_valence_band_eV": {"HSE06": 3.7, "screened hybrid": 4.59, "r²SCAN+rVV10": 3.3, "rev-vdW-DF2": 3.13, "r²SCAN+rVV10 with spin–orbit coupling": 3.29}, "below_the_conduction_band_eV": {"HSE06": 0.29, "screened hybrid": 1.03, "r²SCAN+rVV10": 0.12, "rev-vdW-DF2": -0.08, "r²SCAN+rVV10 with spin–orbit coupling": 0.12}, "notes_on_the_results": {"caution": ["In HSE06 and the screened hybrid the perfect sheet's own level for trapped electrons is deeper than this one or within 0.2 eV of it, so in this step the defect holds them little better, if at all."]}}, {"transition": "(-1/-2)", "from_the_vacuum_eV": {"HSE06": -2.35, "screened hybrid": -2.36, "r²SCAN+rVV10": -2.1, "rev-vdW-DF2": -1.95, "r²SCAN+rVV10 with spin–orbit coupling": -2.14}, "above_the_valence_band_eV": {"HSE06": 3.75, "screened hybrid": 4.69, "r²SCAN+rVV10": 3.75, "rev-vdW-DF2": 3.64, "r²SCAN+rVV10 with spin–orbit coupling": 3.72}, "below_the_conduction_band_eV": {"HSE06": 0.24, "screened hybrid": 0.93, "r²SCAN+rVV10": -0.33, "rev-vdW-DF2": -0.59, "r²SCAN+rVV10 with spin–orbit coupling": -0.31}, "notes_on_the_results": {"caution": ["In HSE06 and the screened hybrid the perfect sheet's own level for trapped electrons is deeper than this one or within 0.2 eV of it, so in this step the defect holds them little better, if at all. At the charge -2, r²SCAN+rVV10 has another shape or spin than HSE06, and rev-vdW-DF2 starts from that."]}}, {"transition": "(+2/0)", "caution": "Some of these results are doubtful; see the notes after them.", "from_the_vacuum_eV": {"HSE06": -5.41, "screened hybrid": -5.68, "r²SCAN+rVV10": -5.71, "rev-vdW-DF2": -5.56, "r²SCAN+rVV10 with spin–orbit coupling": -5.72}, "above_the_valence_band_eV": {"HSE06": 0.69, "screened hybrid": 1.37, "r²SCAN+rVV10": 0.14, "rev-vdW-DF2": 0.02, "r²SCAN+rVV10 with spin–orbit coupling": 0.14}, "below_the_conduction_band_eV": {"HSE06": 3.3, "screened hybrid": 4.25, "r²SCAN+rVV10": 3.27, "rev-vdW-DF2": 3.03, "r²SCAN+rVV10 with spin–orbit coupling": 3.27}, "notes_on_the_results": {"caution": ["At the charge +2, r²SCAN+rVV10 has another shape or spin than HSE06, and rev-vdW-DF2 starts from that."]}}], "agreement_of_the_methods": "HSE06, r²SCAN+rVV10 and rev-vdW-DF2 agree on the sign of the formation energy from the elements, and span 0.19 eV, or 35% of the largest. HSE06, screened hybrid, r²SCAN+rVV10 and rev-vdW-DF2 agree on its charge at mid-gap. From the vacuum, the 4 functionals' (+2/+1) levels span 0.50 eV, or 13% of HSE06's gap. From the vacuum, the 4 functionals' (+1/0) levels span 0.14 eV, or 4% of HSE06's gap. From the vacuum, the 4 functionals' (0/-1) levels span 0.16 eV, or 4% of HSE06's gap. From the vacuum, the 4 functionals' (-1/-2) levels span 0.41 eV, or 10% of HSE06's gap. From the vacuum, the 4 functionals' (+2/0) levels span 0.30 eV, or 8% of HSE06's gap.", "states": [{"charge": 2, "method": "HSE06", "net_spin_μB": 0, "structure": "One O lies 1.21 Å along the normal and 0.65 Å sideways from a site of O, with 1 Ge at 1.75 Å and 1 Sn at 2.07 Å. From it, that site's other neighbours are 2 Sn at 2.57 and 3.41 Å. One O lies 1.20 Å along the normal and 0.64 Å sideways from a site of O, with 1 Ge at 1.75 Å and 1 Sn at 2.07 Å. From it, that site's other neighbours are 2 Sn at 2.56 and 3.41 Å. One O lies 0.35 Å along the normal and 0.82 Å sideways from a site of O, with 1 Ge at 1.76 Å and 2 Sn at 2.19 and 2.34 Å. From it, that site's other neighbours are 1 Sn at 3.72 Å. One Ge lies 1.46 Å inwards from a site of Sn, with 4 O at 1.75 Å and 2 Sn at 3.04 Å. Of the host's atoms, these have drawn apart: O–Sn from 2.22 to 2.81 Å (×2) and O–Sn from 2.22 to 3.72 Å. The sheet bends by 0.4 Å across the cell.", "Bader_charges_e": ["O -1.35", "O -1.35", "O -1.33", "Ge +2.46"], "one_electron_levels_in_the_gap_eV": {"HSE06": ["3.64 (×2): empty, 69% on Sn, 30% on O", "3.68 (×2): empty, 67% on Sn, 32% on O", "3.83: empty, 69% on Sn, 30% on O"], "r²SCAN+rVV10 with spin–orbit coupling": ["2.86 (×2): empty", "2.93 (×2): empty", "3.04 (×2): empty", "3.23 (×2): empty"]}, "charge_correction_eV": 2.92, "nearest_atoms": ["O 0.67 1.33 -1.56", "O -0.25 -1.54 -1.54", "O -1.25 0.59 0.04", "Ge 0.21 -0.10 -0.66", "O 1.67 -0.78 0.05", "Sn -3.33 0.01 0.93", "Sn 2.50 2.18 -2.05", "Sn -2.08 -2.38 -2.04", "Sn 0.46 3.70 0.89", "Sn -0.05 -3.90 0.91", "Sn -1.80 2.02 -1.53", "O -3.34 -1.54 -0.54", "O 1.62 -3.83 -0.33", "O -1.21 3.64 -0.35", "Sn 2.22 -2.22 -1.51", "O -3.53 1.96 -0.16", "O -1.74 -3.84 -0.48", "O 2.16 3.65 -0.50", "O 3.76 1.36 -0.53"], "next_states_found": [{"higher_by_eV": {"HSE06": 0.01}, "net_spin_μB": 0, "structure": "One O lies 0.59 Å along the normal and 0.82 Å sideways from a site of O, with 1 Ge at 1.75 Å and 2 Sn at 2.21 and 2.34 Å. From it, that site's other neighbours are 1 Sn at 3.70 Å. One O lies 1.15 Å along the normal and 0.81 Å sideways from a site of O, with 1 Ge at 1.75 Å and 1 Sn at 2.08 Å. From it, that site's other neighbours are 2 Sn at 2.55 and 3.58 Å. One O lies 0.56 Å along the normal and 0.79 Å sideways from a site of O, with 1 Ge at 1.75 Å and 2 Sn at 2.20 and 2.38 Å. From it, that site's other neighbours are 1 Sn at 3.68 Å. One Ge lies 1.16 Å inwards and 0.11 Å sideways from a site of Sn, with 4 O at 1.75 (×3) and 1.77 Å and 2 Sn at 3.04 and 3.06 Å. Of the host's atoms, these have drawn apart: O–Sn from 2.22 to 2.69 Å, O–Sn from 2.22 to 2.75 Å, O–Sn from 2.22 to 2.76 Å and O–Sn from 2.22 to 2.80 Å. The sheet bends by 0.6 Å across the cell."}]}, {"charge": 1, "method": "HSE06", "net_spin_μB": 1, "structure": "One Ge lies 0.63 Å inwards from a site of Sn, with 4 O at 1.83 (×2) and 1.97 (×2) Å. The sheet bends by 0.3 Å across the cell.", "largest_moments_μB": ["Ge 0.54", "O 0.10", "O 0.10", "O 0.08", "O 0.08"], "Bader_charges_e": ["Ge +1.80"], "one_electron_levels_in_the_gap_eV": {"HSE06": ["3.88: up, empty, 71% on Sn, 29% on O", "1.96: down, empty, 49% on Ge, 37% on O, 14% on Sn", "3.89: down, empty, 71% on Sn, 29% on O"], "r²SCAN+rVV10 with spin–orbit coupling": ["1.25: empty", "3.29 (×2): empty"]}, "charge_correction_eV": 0.75, "nearest_atoms": ["Ge 0.00 0.00 0.33", "O -1.60 -0.04 -0.55", "O 1.60 0.04 -0.55", "O -0.05 1.93 -0.06", "O 0.05 -1.93 -0.07", "Sn 1.85 -2.07 -1.38", "Sn 1.77 2.14 -1.39", "Sn -1.86 2.07 -1.39", "Sn -1.79 -2.12 -1.39"], "next_states_found": [{"higher_by_eV": {"HSE06": 0.31}, "net_spin_μB": 1, "structure": "One Ge lies 0.19 Å inwards and 0.26 Å sideways from a site of Sn, with 3 O at 1.94 (×2) and 1.95 Å. From it, that site's other neighbours are 1 O at 2.75 Å. The sheet bends by 0.2 Å across the cell."}, {"higher_by_eV": {"HSE06": 0.78}, "net_spin_μB": 1, "structure": "One O lies 1.18 Å along the normal and 0.68 Å sideways from a site of O, with 1 Ge at 1.76 Å and 1 Sn at 2.06 Å. From it, that site's other neighbours are 2 Sn at 2.53 and 3.46 Å. One O lies 0.35 Å along the normal and 0.84 Å sideways from a site of O, with 1 Ge at 1.76 Å and 2 Sn at 2.17 and 2.36 Å. From it, that site's other neighbours are 1 Sn at 3.72 Å. One O lies 1.21 Å along the normal and 0.60 Å sideways from a site of O, with 1 Ge at 1.75 Å and 1 Sn at 2.10 Å. From it, that site's other neighbours are 2 Sn at 2.53 and 3.92 Å. One O lies 0.86 Å along the normal and 0.51 Å sideways from a site of O, with 3 Sn at 2.07, 2.10 and 2.13 Å. From it, that site's other neighbours are 1 Sn at 3.53 Å. One Ge lies 1.44 Å inwards and 0.08 Å sideways from a site of Sn, with 4 O at 1.76 Å and 2 Sn at 3.01 and 3.05 Å. Of the host's atoms, these have drawn apart: O–Sn from 2.22 to 2.76 Å and O–Sn from 2.22 to 3.68 Å. The sheet bends by 0.4 Å across the cell."}]}, {"charge": 0, "method": "HSE06", "net_spin_μB": 0, "structure": "One Ge lies 0.19 Å inwards and 0.16 Å sideways from a site of Sn, with 3 O at 1.94 (×2) and 2.00 Å. From it, that site's other neighbours are 1 O at 2.62 Å.", "Bader_charges_e": ["Ge +1.31"], "one_electron_levels_in_the_gap_eV": {"HSE06": ["0.12: filled, 49% on Sn, 40% on O, 10% on Ge"], "r²SCAN+rVV10 with spin–orbit coupling": ["0.12 (×2): filled"]}, "nearest_atoms": ["Ge 0.00 0.00 0.92", "O 1.56 0.20 -0.21", "O -1.56 0.20 -0.21", "O 0.00 -1.83 0.13", "O 0.00 2.42 -0.07", "Sn 1.76 -1.80 -1.24", "Sn -1.76 -1.80 -1.24"], "next_states_found": [{"higher_by_eV": {"HSE06": 0.02}, "net_spin_μB": 0, "structure": "One Ge lies 0.22 Å inwards from a site of Sn, with 3 O at 1.94 (×2) and 2.22 Å. From it, that site's other neighbours are 1 O at 2.23 Å."}]}, {"charge": -1, "method": "HSE06", "net_spin_μB": 1, "structure": "One O lies 0.83 Å along the normal and 0.57 Å sideways from a site of O, with 1 Ge at 1.87 Å and 2 Sn at 2.12 and 2.18 Å. From it, that site's other neighbours are 1 Sn at 3.14 Å. One Ge lies 0.17 Å sideways from a site of Sn, with 3 O at 1.87, 1.97 and 1.99 Å. From it, that site's other neighbours are 1 O at 2.80 Å. Those two sites are 2.22 Å apart. The sheet bends by 0.2 Å across the cell.", "largest_moments_μB": ["Sn 0.41", "Sn 0.25"], "Bader_charges_e": ["O -1.36", "Ge +1.30"], "one_electron_levels_in_the_gap_eV": {"HSE06": ["0.05 (×2): up, filled, 60% on Sn, 40% on O", "0.16: up, filled, 46% on Sn, 40% on O, 14% on Ge", "2.52: up, filled, 74% on Sn, 25% on O", "0.04: down, filled, 60% on Sn, 40% on O", "0.08 (×2): down, filled, 58% on Sn, 40% on O", "0.18: down, filled, 44% on Sn, 41% on O, 15% on Ge", "3.66: down, empty, 73% on Sn, 26% on O"], "r²SCAN+rVV10 with spin–orbit coupling": ["0.05 (×3): filled", "0.08 (×3): filled", "0.20 (×2): filled", "2.33: filled", "3.16: empty"]}, "charge_correction_eV": 0.73, "nearest_atoms": ["O -0.22 0.90 0.84", "Ge 0.22 -0.90 1.15", "O 1.74 -0.87 -0.09", "Sn -1.33 0.93 -1.04", "O -1.35 -1.19 -0.05", "Sn 0.26 2.91 1.31", "Sn 1.98 0.90 -1.40", "O 1.93 2.72 -0.06", "O -1.48 3.01 -0.02", "O 0.35 -3.32 -0.25", "O -3.26 0.88 0.22", "Sn -3.21 -1.07 1.24"], "next_states_found": [{"higher_by_eV": {"HSE06": 0.06}, "net_spin_μB": 1, "structure": "One O lies 0.78 Å along the normal and 0.73 Å sideways from a site of O, with 3 Sn at 2.09 (×2) and 2.11 Å. From it, that site's other neighbours are 1 Sn at 3.18 Å. One Ge lies 0.06 Å inwards and 0.18 Å sideways from a site of Sn, with 3 O at 1.90, 1.93 and 1.96 Å. From it, that site's other neighbours are 1 O at 3.10 Å. Those two sites are 4.37 Å apart. Of the host's atoms, these have drawn apart: O–Sn from 2.22 to 2.77 Å."}, {"higher_by_eV": {"HSE06": 0.07}, "net_spin_μB": 1, "structure": "One O lies 0.77 Å along the normal and 0.73 Å sideways from a site of O, with 1 Ge at 1.86 Å and 2 Sn at 2.13 and 2.15 Å. From it, that site's other neighbours are 1 Sn at 3.17 Å. One O lies 0.39 Å along the normal and 0.85 Å sideways from a site of O, with 1 Ge at 1.93 Å and 2 Sn at 2.12 and 2.15 Å. From it, that site's other neighbours are 1 Sn at 3.10 Å. One O lies 0.86 Å along the normal and 0.72 Å sideways from a site of O, with 3 Sn at 2.08 (×2) and 2.13 Å. From it, that site's other neighbours are 1 Sn at 3.29 Å. One Ge lies 0.07 Å inwards and 0.18 Å sideways from a site of Sn, with 3 O at 1.86, 1.93 and 1.95 Å. From it, that site's other neighbours are 1 O at 3.01 Å. Around a taken site of O, Sn–Sn has closed from 3.78 to 3.28 Å. Of the host's atoms, these have drawn apart: O–Sn from 2.22 to 2.79 Å, O–Sn from 2.22 to 2.95 Å and O–Sn from 2.22 to 3.31 Å. The sheet bends by 0.3 Å across the cell."}]}, {"charge": -2, "method": "HSE06", "net_spin_μB": 0, "structure": "One O lies 0.57 Å along the normal and 0.81 Å sideways from a site of O, with 1 Ge at 1.85 Å and 2 Sn at 2.14 and 2.16 Å. One Sn lies 0.64 Å outwards and 0.64 Å sideways from a site of Sn, with 2 O at 2.20 and 2.24 Å and 1 Sn at 2.99 Å. From it, that site's other neighbours are 1 O at 3.23 Å. One O lies 0.79 Å along the normal and 1.05 Å sideways from a site of O, with 1 Ge at 1.93 Å and 2 Sn at 2.09 and 2.20 Å. From it, that site's other neighbours are 1 Sn at 3.57 Å. One O lies 0.96 Å along the normal and 0.76 Å sideways from a site of O, with 3 Sn at 2.08 (×2) and 2.13 Å. From it, that site's other neighbours are 1 Sn at 3.41 Å. One Ge lies 0.29 Å inwards and 0.21 Å sideways from a site of Sn, with 3 O at 1.85 and 1.92 (×2) Å. From it, that site's other neighbours are 1 O at 3.08 Å. Of the host's atoms, these have drawn apart: O–Sn from 2.22 to 2.77 Å, O–Sn from 2.22 to 3.06 Å, O–Sn from 2.22 to 3.13 Å, O–Sn from 2.22 to 3.21 Å and O–Sn from 2.22 to 3.45 Å. The sheet bends by 0.3 Å across the cell.", "Bader_charges_e": ["O -1.34", "Sn +0.64", "O -1.35", "O -1.35", "Ge +1.30"], "one_electron_levels_in_the_gap_eV": {"HSE06": ["0.16: filled, 52% on Sn, 39% on O, 10% on Ge", "0.22: filled, 39% on O, 34% on Sn, 27% on Ge", "2.00: filled, 81% on Sn, 18% on O", "3.61: empty, 71% on Sn, 29% on O", "3.82: empty, 71% on Sn, 28% on O"], "r²SCAN+rVV10 with spin–orbit coupling": ["0.15 (×2): filled", "0.25 (×2): filled", "0.37 (×2): filled", "1.58 (×2): filled", "2.89 (×2): empty"]}, "charge_correction_eV": 2.8, "nearest_atoms": ["O 2.83 2.46 0.52", "Sn 3.21 0.29 -1.83", "O 1.30 0.75 -0.85", "O -4.74 -2.89 1.05", "Ge 1.15 1.76 0.80", "Sn -4.65 -3.87 -0.78", "O 0.39 3.39 0.16", "O -0.35 -1.76 -0.28", "O -3.25 -0.69 0.17", "Sn -2.86 -2.19 1.53", "O 4.57 0.09 -0.06", "Sn -0.39 -0.17 -1.68", "Sn -6.76 -2.27 1.35", "Sn 4.76 1.85 1.20", "Sn -4.68 -0.41 -1.29", "Sn 3.16 3.26 -1.46", "O -6.40 -0.69 -0.06", "Sn 0.97 -2.08 1.30", "O 2.76 -2.14 0.25", "O 4.94 3.67 -0.23", "O -6.77 -4.03 -0.04", "O -2.42 -3.86 0.23", "O -1.49 1.36 -0.75", "O -4.58 -5.74 0.14", "O 2.71 5.63 0.42", "Sn 4.64 -1.82 1.14", "Sn 6.53 -0.02 -1.26", "Sn 4.63 5.31 1.18"]}], "lowest_neutral_shapes_of_the_search": [{"method": "r²SCAN+rVV10, roughly, in the small cell", "above_the_lowest_eV": 0.0, "net_spin_μB": 0, "structure": "One Ge lies 0.19 Å inwards and 0.12 Å sideways from a site of Sn, with 3 O at 1.94 (×2) and 2.02 Å. From it, that site's other neighbours are 1 O at 2.50 Å."}, {"method": "r²SCAN+rVV10, roughly, in the small cell", "above_the_lowest_eV": 0.01, "net_spin_μB": 0, "structure": "One Ge lies 0.22 Å inwards from a site of Sn, with 4 O at 1.95 (×2) and 2.20 (×2) Å."}, {"method": "r²SCAN+rVV10, roughly, in the small cell", "above_the_lowest_eV": 1.48, "net_spin_μB": 0, "structure": "One O lies 0.54 Å along the normal and 0.75 Å sideways from a site of O, with 1 Ge at 1.80 Å and 2 Sn at 2.24 and 2.28 Å. From it, that site's other neighbours are 3 O at 2.68, 3.11 and 3.14 Å and 1 Sn at 3.63 Å. One O lies 0.80 Å along the normal and 0.77 Å sideways from a site of O, with 3 Sn at 2.07 and 2.11 (×2) Å. From it, that site's other neighbours are 3 O at 2.58, 2.60 and 2.81 Å. One Ge lies 1.45 Å inwards and 0.55 Å sideways from a site of Sn, with 3 O at 1.80 and 1.83 (×2) Å and 2 Sn at 2.79 and 2.86 Å. Of the host's atoms, these have drawn apart: O–Sn from 2.21 to 3.42 Å. The sheet bends by 0.2 Å across the cell."}], "run_times": ["r²SCAN+rVV10 single point in our DFT code (64 atoms): 26 s on 4 vCPUs (AMD EPYC).", "r²SCAN+rVV10 rough relaxations of the search, up to eight in turn, in our DFT code, 16 runs (64 atoms): 51 to 1,938 s each on 4 vCPUs (AMD EPYC, Intel Xeon).", "relaxations with a learned potential, and not DFT (64 atoms): 14 s on one shared H100.", "relaxations with the learned potential PET-MAD, and not DFT (64 atoms): 182 s on 16 vCPUs (AMD EPYC).", "r²SCAN+rVV10 single point in our DFT code, 7 runs (100 atoms): 32 to 170 s each on 16 vCPUs (AMD EPYC).", "r²SCAN+rVV10 relaxation in our DFT code, 14 runs (100 atoms): 70 to 481 s each on 16 vCPUs (AMD EPYC, Intel Xeon).", "HSE06 single point in our DFT code (100 atoms): 16 s on one H200.", "HSE06 relaxation in our DFT code, 18 runs (100 atoms): 12 to 40 s each on one H200.", "HSE06 search for a lower electronic state in our DFT code, 2 runs (100 atoms): 1,191 to 1,483 s each on 16 vCPUs (AMD EPYC).", "HSE06 search for a lower electronic state in our DFT code, 3 runs (100 atoms): 587 to 1,228 s each on 32 vCPUs (AMD EPYC).", "r²SCAN+rVV10 search for a lower electronic state in our DFT code, 6 runs (100 atoms): 131 to 280 s each on 16 vCPUs (AMD EPYC, Intel Xeon).", "screened hybrid single point in our DFT code (100 atoms): 31 s on one H200.", "screened hybrid single point with a search for a lower electronic state in our DFT code, 3 runs (100 atoms): 2,133 to 3,570 s each on 16 vCPUs (Intel Xeon).", "rev-vdW-DF2 single point in our DFT code (100 atoms): 28 s on 16 vCPUs (AMD EPYC).", "rev-vdW-DF2 relaxation with a search for a lower electronic state in our DFT code, 5 runs (100 atoms): 72 to 248 s each on 16 vCPUs (AMD EPYC, Intel Xeon, Intel Xeon 6975P-C).", "r²SCAN+rVV10 spin–orbit single point in our DFT code (100 atoms): 14 s on one H100.", "r²SCAN+rVV10 spin–orbit single point with a search for a lower electronic state in our DFT code, 5 runs (100 atoms): 84 to 794 s each on 32 vCPUs (AMD EPYC, Intel Xeon).", "HSE06 search for a lower electronic state in our DFT code, 3 runs (100 atoms): 27 to 32 s each on one H200.", "screened hybrid single point with a search for a lower electronic state in our DFT code, in which at least one calculation stopped for want of memory, 2 runs (100 atoms): 5,354 to 6,186 s each on 16 vCPUs (Intel Xeon).", "screened hybrid single point with a search for a lower electronic state in our DFT code, 2 runs (100 atoms): 1,491 to 2,920 s each on 60 vCPUs (Intel Xeon)."]}